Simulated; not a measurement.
{"series": "CH2CHC(O)CHCHCHC*, on the clean faces of conductors", "what_changes": "the face", "about": "These values are gathered from the members' own records, and the series may have further members that aren't given here. A pair of members is compared in the methods that have both. The methods disagree on it if two put it in opposite orders, each by more than any stated margin, and it's otherwise too close to tell if one is within that margin. Signs are counted likewise. A percentage is null where the mean size is within the margin. Agreement between methods doesn't show that they're right.", "quantities": [{"quantity": "the energy of 7 CH4(g) + H2O(g) → CH2CHC(O)CHCHCHC* + 12 H2(g), in eV", "methods_and_checks": ["Plane-wave PAW DFT. rev-vdW-DF2 made the structures and vibrations, from starts that learned potentials proposed, and r²SCAN+rVV10, optB88-vdW and RPBE are single points on those structures. optB88-vdW is close kin to rev-vdW-DF2, so their agreement shows little, and RPBE has no dispersion, so it binds large fragments too weakly. A star marks what is adsorbed. Each fragment is alone in its cell on a clean face, where a film that grows is crowded and rough. Energies are electronic, with no zero-point energy unless they say so. Against 9 binding energies of H, O and small molecules on Ru, Rh and Ir, derived from measurements, the mean absolute error was 0.33 eV (29% of the mean size) in rev-vdW-DF2, 0.49 (43%) in r²SCAN+rVV10, 0.33 (29%) in optB88-vdW and 0.29 (25%) in RPBE. In rev-vdW-DF2, all of them were too strong. RPBE's error is mostly that of NH₃ and two alkanes, which it binds too weakly or not at all. In rev-vdW-DF2, 7 differences between them of over 0.2 eV (0.61 on average) were 25% off, and 100% had the right sign. So rev-vdW-DF2 missed our pass mark (0.2 eV and 25%, with differences under 50% off and 85% right in sign). Trends between faces are barely tested. No measured case had a halogen, a precursor or a large ligand, or was on Mo or a compound."], "members": [{"member": "Ni(111)", "rev-vdW-DF2": 7.04, "r²SCAN+rVV10": 7.74, "optB88-vdW": 7.1, "RPBE": 10.25}, {"member": "Rh(111)", "rev-vdW-DF2": 6.27, "r²SCAN+rVV10": 6.8, "optB88-vdW": 6.36, "RPBE": 9.4}], "agreement": {"margin": 0.05, "all methods but RPBE": {"on_each_member's_sign": {"agree": 2, "disagree": 0}, "on_each_pair's_order": {"agree": 1, "disagree": 0}}, "all methods": {"on_each_member's_sign": {"agree": 2, "disagree": 0}, "on_each_pair's_order": {"agree": 1, "disagree": 0}}, "r²SCAN+rVV10 against rev-vdW-DF2": {"on_each_member's_sign": {"agree": 2, "disagree": 0}, "on_each_pair's_order": {"agree": 1, "disagree": 0}, "mean_difference": 0.615, "mean_absolute_difference_as_percent_of_the_mean_size": 9.2, "mean_absolute_difference_in_changes_between_members_as_percent_of_their_mean_size": 22.1}, "optB88-vdW against rev-vdW-DF2": {"on_each_member's_sign": {"agree": 2, "disagree": 0}, "on_each_pair's_order": {"agree": 1, "disagree": 0}, "mean_difference": 0.075, "mean_absolute_difference_as_percent_of_the_mean_size": 1.1, "mean_absolute_difference_in_changes_between_members_as_percent_of_their_mean_size": 3.9}, "RPBE against rev-vdW-DF2": {"on_each_member's_sign": {"agree": 2, "disagree": 0}, "on_each_pair's_order": {"agree": 1, "disagree": 0}, "mean_difference": 3.17, "mean_absolute_difference_as_percent_of_the_mean_size": 47.6, "mean_absolute_difference_in_changes_between_members_as_percent_of_their_mean_size": 10.4}}}]}